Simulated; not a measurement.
{"formula": "PaAsS4", "space_group": "C2", "property": "effective masses", "method": {"name": "r²SCAN+rVV10 without spin–orbit coupling or phonons, as the bare bands' conductivity masses, averaged over each edge's carriers at 300 K", "program": "The DFT code and BoltzTraP2 26.3.1"}, "notes": ["The layers lie in the bc plane.", "A carrier's mass is the harmonic mean over directions.", "The distance to the next band is the least at one k-point, among the states within 0.1 eV of the edge.", "Values are capped at 50 mₑ. A heavier mass is only rough, and the interpolation's noise can make it far too light.", "In reality an actinide's 5f bands are much changed by spin–orbit coupling and by correlation, which are left out, so the figures for any edge that is made of them are only a rough guide.", "Coordinates of k are in the reciprocal axes of the conventional cell.", "The remaining notes are on the crystal's structure and ground state.", "Few compounds of Pa have been made, so a missing competing phase is likelier than usual.", "The gap in r²SCAN+rVV10 is typically 20 to 30% too narrow, by our tests.", "With spin–orbit coupling a gap in r²SCAN+rVV10 is usually too narrow, so it needn't be nearer the real one than the gap without."], "caution": "Some of these results are doubtful; see the notes after them.", "structure": {"cell": {"a": 13.15, "b": 4.02, "c": 6.603, "beta": 119.61}, "sites": [["Pa", "2a", 0, 0, 0], ["As", "2b", 0, 0.6072, 0.5], ["S", "4c", 0.1193, 0.5132, 0.9502], ["S", "4c", 0.1223, 0.9706, 0.4562]], "relaxed_in": "r²SCAN+rVV10", "starting_structure": "a calculated one from the Alexandria database"}, "values": {"electron_mass_mₑ": 3.8, "electron_masses_by_direction_mₑ": {"along c": 2.1, "along b": 3.3, "normal to the bc plane": "over 50"}, "electron_mass_within_layers_mₑ": 2.6, "electron_density_of_states_mass_mₑ": 7.3, "effective_density_of_conduction_states_at_300_K_per_cm3": 5e+20, "conduction_bottom_at": "zone-boundary point k = (0.5, 0.5, −0.5)", "distance_to_the_next_conduction_band_eV": 0.06, "hole_mass_mₑ": 0.86, "hole_masses_by_direction_mₑ": {"at 3° from c": 0.39, "along b": 1.6, "at 3° from the normal to the bc plane": 3.4}, "hole_mass_within_layers_mₑ": 0.63, "hole_density_of_states_mass_mₑ": 2.1, "effective_density_of_valence_states_at_300_K_per_cm3": 7.7e+19, "valence_top_at": "near k = (0, 0.37, 0)", "distance_to_the_next_valence_band_eV": 0.72}, "ground_state": {"method": "r²SCAN+rVV10", "program": "dft", "energy_above_hull_meV_per_atom": 81, "magnetic_order": "none"}, "notes_on_the_results": {"notes": ["Electrons, whose edge lies at the zone-boundary point k = (0.5, 0.5, −0.5): 2.15 mₑ along c, 3.32 along b and 74 normal to the bc plane, with a harmonic mean of 3.85. Within the layers the mass runs from 2.15 mₑ along c to 3.32 along b, with a harmonic mean of 2.61. Their density-of-states mass, with all bands and valleys, is 7.32 mₑ. At the edge's own wavevector, the next band lies 0.19 eV higher. Among the states within 0.1 eV of the edge, that vertical distance falls to about 0.06 eV."], "on_the_method": {"known_error": "We have no test on bands as narrow as its electrons', whose masses depend strongly on the functional, and whose real carriers often hop as small polarons."}}, "run_times": {"this_property": ["r²SCAN+rVV10 single point with band energies, 2 runs (6 atoms, 60 k-points): 4 s (bands at 2 k-points) and 14 s (bands at 94 k-points) on 4 vCPUs.", "r²SCAN+rVV10 single point with band energies, 4 runs (6 atoms, 60 k-points): from 4 s (bands at 255 k-points) to 15 s (bands at 320 k-points) on 16 vCPUs, summing to 36 s.", "BoltzTraP2, band interpolation and Boltzmann transport (6 atoms, 5 bands, 602 irreducible k-points): 9 s on 4 vCPUs (AMD EPYC).", "Together these used 11 vCPU-minutes."]}}